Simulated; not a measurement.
{"formula": "La2RhAu3Zn4", "space_group": "P-4m2", "property": "electric field gradients and quadrupole couplings", "method": {"name": "r²SCAN", "program": "dft", "known_error": "These runs use's own PAW data, which differ from the ground state's."}, "notes": ["The gradients are for atoms at rest. Vzz is the tensor's principal value of largest size. A coupling is the size of eQVzz/h, for the isotope's tabulated quadrupole moment Q (Stone, IAEA, INDC(NDS)-0833, 2021). A site's number counts its element's sites in the structure's order.", "Spin–orbit coupling is left out, which can move the gradients at and beside Au. In our tests it moved some heavy elements' by next to nothing, and Bi's in Bi₂Se₃ by over half.", "At La, Rh, Zn1, Zn2 and Zn3, a coarser mesh of k-points may change the gradient by up to a quarter, or by 0.04 × 10²¹ V/m² where it is small."], "values": {"sites": {"La": {"Vzz_1e21_V_per_m2": -1.46, "asymmetry": 0.73, "isotope": "139La", "quadrupole_coupling_size_MHz": 7.26, "highest_NQR_line_MHz": 1.47}, "Rh": {"Vzz_1e21_V_per_m2": 2.99, "asymmetry": 0.0}, "Au1": {"Vzz_1e21_V_per_m2": 9.58, "asymmetry": 0.0, "Vzz_axis": "along c", "isotope": "197Au", "quadrupole_coupling_size_MHz": 127, "highest_NQR_line_MHz": 63.3}, "Au2": {"Vzz_1e21_V_per_m2": -10.1, "asymmetry": 0.15, "Vzz_axis": "along c (towards a neighbouring Zn)", "isotope": "197Au", "quadrupole_coupling_size_MHz": 133, "highest_NQR_line_MHz": 66.9}, "Zn1": {"Vzz_1e21_V_per_m2": -1.87, "asymmetry": 0.0, "isotope": "67Zn", "quadrupole_coupling_size_MHz": 5.5, "highest_NQR_line_MHz": 1.65}, "Zn2": {"Vzz_1e21_V_per_m2": -1.7, "asymmetry": 0.0, "isotope": "67Zn", "quadrupole_coupling_size_MHz": 5.01, "highest_NQR_line_MHz": 1.5}, "Zn3": {"Vzz_1e21_V_per_m2": -3.25, "asymmetry": 0.14, "isotope": "67Zn", "quadrupole_coupling_size_MHz": 9.58, "highest_NQR_line_MHz": 2.86}}}, "structure": {"cell": {"a": 4.279, "c": 10.925}, "sites": [["La", "2g", 0, 0.5, 0.2407], ["Rh", "1a", 0, 0, 0], ["Au", "1b", 0.5, 0.5, 0], ["Au", "2g", 0, 0.5, 0.6387], ["Zn", "1c", 0.5, 0.5, 0.5], ["Zn", "1d", 0, 0, 0.5], ["Zn", "2g", 0, 0.5, 0.874]], "relaxed_in": "r²SCAN", "starting_structure": "a calculated one from the Alexandria database"}, "ground_state": {"method": "r²SCAN", "program": "dft", "energy_above_hull_meV_per_atom": 50, "magnetic_order": "none"}, "notes_on_the_results": {"notes": ["By Löwdin's projections in the DFT code, Au1's d orbitals hold 9.67 electrons, and dxy + dx²−y² − (dxz + dyz)/2 − dz² is 0.00, with z along the axis of Vzz; Au2's d orbitals hold 9.70 electrons, and dxy + dx²−y² − (dxz + dyz)/2 − dz² is −0.01, with z along the axis of Vzz. These counts move charge from anions to cations, so they compare only between sites with like neighbours, and to about 0.03 electron. A positive imbalance makes Vzz more positive, but uneven p orbitals, which aren't counted, often outweigh it.", "The gradient at Au1 and Au2 is less sure than the known error says. Those of linear gold(I) were 11 to 38% too small, and those of square-planar gold(III) up to 1.9 mm/s off, most of all where the measured one is near zero."]}, "run_times": {"this_property": ["r²SCAN single point with electric field gradients (10 atoms, 1,960 k-points): 3.5 min on 4 vCPUs (Intel Xeon).", "r²SCAN single point with electric field gradients on a coarser k-mesh as a check (10 atoms, 968 k-points): 38 s on 4 vCPUs (Intel Xeon).", "r²SCAN single point (10 atoms, 432 k-points): 35 s on 4 vCPUs (AMD EPYC).", "Together these used 19 vCPU-minutes."]}}